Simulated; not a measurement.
{"material": "amorphous SiO₂/largely crystalline HfO₂ with an oxide layer of 50% V and 50% Zr", "family": "dipole layers between amorphous silica and largely crystalline hafnia", "design": {"dopant": "V", "codopant": "Zr", "share": 50}, "added_cations_1e14_per_cm2": {"V": 3.63, "Zr": 3.63}, "method": "Learned potentials made this structure. NEP89 quenched the two films, and PET-MAD relaxed them, and then, with every mass set to 25 u, melted the middle of the stack at 5000 K, held it at 3200 K for 4.5 ps, cooled it to 1400 K in 9 ps and then to 100 K, and relaxed it. r²SCAN at 500 eV (PAW, Γ point, dipole correction) then relaxed it for up to 12 steps, towards 0.12 eV/Å. Atoms tagged 0 stayed where the potentials put them, and those tagged 2 moved as one body. The undoped stacks' and crystalline oxides' values were calculated beforehand in the DFT code, with the same PAW files. A threshold shift is the vacuum step of a blank, which is the same stack with a layer of HfO₂, less this stack's.", "check_against_measurements": "This method missed its check: for six elements, differences between mean shifts were 0.32 V off, where 0.25 was allowed and predicting no change gives 0.44. That supports a large change's direction, and not its size. The other quantities are unchecked. No measured shift was compared for V. No measured shift was compared for Zr.", "limits": "There is no silicon channel, gate metal or fixed charge, and the layer was put at the interface by hand. The potentials have no explicit long-range electrostatics. PET-MAD's energies favour large dipoles more than r²SCAN's do, so it probably exaggerates differences between layers. The slab's free faces can set its gap. The melt's height is fixed by an assumed volume for each oxide, which the added thickness mostly repeats.", "note": "This is one small glass. Its step scatters from glass to glass by 0.6 to 1.2 V, depending on the layer, so only the mean of many is a prediction. A state's shares are as the DFT code divides it among the atoms, and another division would give other shares.", "zero_of_the_shifts": "The blank only adds HfO₂ to HfO₂, which should shift nothing, yet its vacuum step lies 0.26 ± 0.05 V from that of the stack with no layer, for an unknown cause. So the zero of these shifts is unsure by about that much, and those from the blank were mostly more negative than the measured ones. This layer's mean shift is negative from the blank and positive from the stack with no layer, so the calculation doesn't show which way it moves a threshold.", "threshold_shift_of_all_cells_V": {"mean": -0.211, "standard_error": 0.069, "cells": 127, "mean_from_the_stack_with_no_layer": 0.052}, "r2SCAN": {"vacuum_step_hafnia_less_silica_eV": -0.745, "slab_gap_eV": 2.185, "highest_filled_state_shares": {"Si": 0.0, "O": 0.96, "Hf": 0.04, "Zr": 0.0, "V": 0.0}, "lowest_empty_state_shares": {"Si": 0.0, "O": 0.28, "Hf": 0.02, "Zr": 0.02, "V": 0.69}, "threshold_shift_V": -0.647, "largest_force_left_eV_per_angstrom": 0.082, "dopants": {"V": {"effective_coordination_number": 3.98, "oxygen_bond_angstrom": 1.712, "share_of_its_oxygens_on_Si": 0.0, "share_of_its_oxygens_on_Hf": 0.69}, "Zr": {"effective_coordination_number": 4.68, "oxygen_bond_angstrom": 2.034, "share_of_its_oxygens_on_Si": 0.47, "share_of_its_oxygens_on_Hf": 0.24}}, "Si_O_Si_bridges": 44, "oxygens_on_one_Si": 8, "O_O_bonds": 0}, "structure_from_the_learned_potentials": {"cell_angstrom": [10.5, 10.5, 30.0], "elements": "Si O O O O O O O O O Si Si O Si O O O O O Si O O Si Si Si O O Si O O O O O Si Si Si Si O O O Si O Si O O Si O Si O O O O O O O Si Si O O Si O Si Si O O Si O O O O O Si Hf Hf O Hf Hf O O O Hf O Hf O O O O O O O O O O O Hf Hf O O O O O O O O O O O Hf O O O Hf O Hf Hf O Hf O O Hf O Hf Hf O O Hf O O Hf O O Hf Hf O Hf O O O Hf O Hf O O Hf O O Zr V O Zr Zr Zr O O O O V O O O V O O O O O O O V O", "tags": "01001000000011111010000110011010001111010101011010101011001001100001111011121212221222222221112211222112122112121211121212221112211121211112122111111111111111111111111111", "positions_angstrom": [[1.001, 0.464, 6.475], [0.344, 9.081, 10.29], [0.733, 9.462, 5.849], [10.414, 1.648, 6.134], [1.742, 10.114, 12.108], [9.079, 9.995, 8.813], [3.467, 5.588, 7.688], [7.79, 6.24, 5.487], [2.524, 7.428, 5.862], [0.857, 7.606, 7.8], [3.625, 1.691, 6.939], [9.263, 5.832, 6.07], [5.16, 0.964, 15.191], [4.378, 9.206, 11.933], [5.717, 2.029, 12.735], [7.443, 4.046, 12.465], [7.462, 6.511, 11.836], [1.061, 4.887, 8.037], [0.605, 1.646, 13.277], [0.24, 6.236, 8.43], [2.949, 3.075, 7.426], [9.174, 3.035, 8.167], [0.988, 7.881, 6.198], [8.241, 5.15, 11.473], [3.667, 3.098, 10.846], [4.939, 6.402, 5.539], [7.831, 2.153, 6.109], [1.283, 1.172, 11.841], [0.24, 6.307, 10.027], [4.55, 7.909, 7.619], [4.776, 2.1, 10.154], [6.599, 3.22, 8.167], [0.977, 0.293, 8.081], [2.572, 4.368, 8.3], [7.185, 2.383, 12.109], [0.058, 10.407, 9.395], [0.52, 6.102, 11.612], [7.637, 8.944, 10.627], [10.41, 6.859, 5.478], [3.478, 7.861, 11.861], [3.802, 6.824, 6.654], [7.597, 2.416, 10.511], [9.294, 2.764, 6.543], [8.107, 4.804, 9.91], [5.089, 1.95, 6.271], [6.684, 7.782, 11.193], [2.828, 4.005, 9.798], [7.906, 3.385, 9.144], [2.542, 2.102, 11.469], [3.947, 0.714, 8.172], [4.205, 10.368, 13.04], [9.305, 6.053, 7.694], [0.272, 1.123, 10.513], [6.349, 5.993, 7.649], [1.84, 5.327, 12.045], [4.573, 1.296, 13.724], [7.565, 9.588, 9.143], [6.233, 4.165, 5.712], [0.524, 7.538, 12.352], [6.339, 5.727, 6.042], [6.504, 0.295, 8.917], [4.953, 0.638, 9.442], [0.452, 9.094, 11.924], [2.498, 0.951, 6.027], [7.126, 8.416, 8.124], [6.422, 2.822, 6.58], [9.533, 4.225, 5.818], [9.72, 5.205, 12.074], [5.771, 7.179, 9.971], [4.354, 4.25, 11.73], [4.544, 9.942, 10.47], [5.906, 7.376, 8.354], [3.248, 9.247, 19.073], [8.734, 8.556, 20.37], [5.042, 10.15, 18.53], [8.874, 7.038, 24.094], [8.381, 2.57, 16.914], [1.87, 8.292, 22.509], [6.485, 1.975, 17.804], [1.873, 0.318, 22.704], [3.622, 9.704, 22.993], [5.372, 8.292, 22.511], [8.653, 2.956, 20.395], [0.126, 5.888, 24.517], [3.622, 3.081, 24.464], [8.873, 5.566, 22.708], [0.123, 8.328, 24.466], [5.371, 3.042, 22.508], [7.118, 3.08, 24.464], [7.122, 8.33, 24.469], [3.624, 0.641, 24.518], [9.524, 6.641, 19.889], [0.77, 7.414, 15.993], [7.132, 7.272, 20.065], [3.623, 4.453, 22.993], [0.123, 9.703, 22.996], [2.054, 0.513, 19.114], [1.819, 3.985, 19.054], [0.123, 3.08, 24.462], [7.122, 0.641, 24.522], [1.873, 3.043, 22.508], [8.246, 7.02, 17.191], [1.33, 4.596, 15.143], [3.623, 5.89, 24.52], [5.821, 5.552, 18.807], [8.872, 8.292, 22.511], [5.374, 0.317, 22.704], [10.5, 0.056, 18.905], [2.256, 2.047, 16.696], [5.372, 5.567, 22.705], [4.391, 2.013, 19.86], [7.122, 9.703, 22.998], [7.487, 3.942, 15.791], [1.874, 7.038, 24.091], [5.544, 0.43, 20.402], [8.88, 9.458, 18.633], [6.065, 0.315, 16.735], [8.872, 0.316, 22.709], [2.763, 6.746, 14.312], [5.373, 1.788, 24.092], [7.151, 4.534, 20.84], [8.872, 1.788, 24.093], [5.372, 7.038, 24.094], [7.121, 5.891, 24.518], [4.027, 7.388, 19.579], [2.771, 2.353, 18.561], [7.12, 9.731, 20.91], [0.123, 0.641, 24.518], [1.874, 1.79, 24.091], [10.298, 4.24, 20.774], [4.2, 4.832, 20.62], [3.344, 5.428, 18.813], [7.121, 4.454, 22.993], [10.35, 9.804, 20.775], [0.124, 4.454, 22.992], [9.815, 9.783, 12.832], [3.875, 9.842, 20.868], [9.566, 1.862, 18.877], [5.43, 6.513, 20.704], [1.875, 5.568, 22.701], [7.925, 5.887, 18.747], [3.619, 8.331, 24.463], [8.872, 3.042, 22.509], [5.796, 3.446, 19.328], [1.646, 6.36, 19.521], [2.989, 6.06, 16.905], [1.547, 2.602, 14.99], [0.301, 5.352, 19.476], [2.99, 9.166, 16.899], [6.862, 5.074, 14.313], [3.652, 5.971, 12.589], [9.337, 0.595, 14.304], [6.954, 1.934, 20.446], [7.873, 3.819, 18.629], [5.812, 8.468, 12.342], [10.014, 2.187, 15.597], [7.879, 8.028, 15.824], [1.209, 8.645, 18.591], [8.197, 1.552, 13.02], [5.045, 5.448, 14.042], [1.934, 6.138, 15.595], [7.635, 6.845, 14.578], [3.286, 2.232, 14.007], [8.971, 9.136, 15.255], [10.022, 5.012, 18.043], [6.464, 8.874, 16.213], [4.207, 3.717, 18.027], [7.866, 0.876, 15.944], [1.339, 8.84, 16.896], [0.441, 10.246, 16.726]]}, "structure_after_r2SCAN": {"cell_angstrom": [10.5, 10.5, 30.0], "elements": "Si O O O O O O O O O Si Si O Si O O O O O Si O O Si Si Si O O Si O O O O O Si Si Si Si O O O Si O Si O O Si O Si O O O O O O O Si Si O O Si O Si Si O O Si O O O O O Si Hf Hf O Hf Hf O O O Hf O Hf O O O O O O O O O O O Hf Hf O O O O O O O O O O O Hf O O O Hf O Hf Hf O Hf O O Hf O Hf Hf O O Hf O O Hf O O Hf Hf O Hf O O O Hf O Hf O O Hf O O Zr V O Zr Zr Zr O O O O V O O O V O O O O O O O V O", "tags": "01001000000011111010000110011010001111010101011010101011001001100001111011121212221222222221112211222112122112121211121212221112211121211112122111111111111111111111111111", "positions_angstrom": [[1.001, 0.464, 6.475], [0.384, 9.08, 10.247], [0.733, 9.462, 5.849], [10.414, 1.648, 6.134], [1.826, 10.111, 12.043], [9.079, 9.995, 8.813], [3.467, 5.588, 7.688], [7.79, 6.24, 5.487], [2.524, 7.428, 5.862], [0.857, 7.606, 7.8], [3.625, 1.691, 6.939], [9.263, 5.832, 6.07], [5.368, 1.086, 15.07], [4.35, 9.224, 11.887], [5.816, 1.961, 12.585], [7.483, 4.079, 12.407], [7.496, 6.512, 11.835], [1.061, 4.887, 8.037], [0.771, 1.708, 13.208], [0.24, 6.236, 8.43], [2.949, 3.075, 7.426], [9.174, 3.035, 8.167], [0.988, 7.881, 6.198], [8.292, 5.16, 11.428], [3.73, 3.121, 10.794], [4.939, 6.402, 5.539], [7.831, 2.153, 6.109], [1.376, 1.172, 11.777], [0.25, 6.329, 10.026], [4.55, 7.909, 7.619], [4.838, 2.166, 10.06], [6.599, 3.22, 8.167], [0.977, 0.293, 8.081], [2.572, 4.368, 8.3], [7.286, 2.411, 12.08], [0.065, 10.411, 9.383], [0.563, 6.14, 11.608], [7.613, 8.951, 10.635], [10.41, 6.859, 5.478], [3.426, 7.917, 11.661], [3.802, 6.824, 6.654], [7.675, 2.411, 10.481], [9.294, 2.764, 6.543], [8.127, 4.824, 9.873], [5.089, 1.95, 6.271], [6.681, 7.77, 11.19], [2.825, 4.03, 9.802], [7.906, 3.385, 9.144], [2.647, 2.066, 11.38], [3.947, 0.714, 8.172], [4.26, 10.354, 13.042], [9.305, 6.053, 7.694], [0.323, 1.129, 10.485], [6.349, 5.993, 7.649], [1.904, 5.394, 12.033], [4.691, 1.313, 13.628], [7.565, 9.588, 9.143], [6.233, 4.165, 5.712], [0.529, 7.577, 12.344], [6.339, 5.727, 6.042], [6.504, 0.295, 8.917], [4.972, 0.674, 9.423], [0.507, 9.122, 11.877], [2.498, 0.951, 6.027], [7.126, 8.416, 8.124], [6.422, 2.822, 6.58], [9.533, 4.225, 5.818], [9.76, 5.234, 12.062], [5.784, 7.146, 9.968], [4.426, 4.269, 11.666], [4.582, 10.002, 10.469], [5.906, 7.376, 8.354], [3.645, 9.58, 18.888], [9.214, 8.896, 20.13], [5.424, 10.464, 18.359], [9.377, 7.375, 23.85], [8.67, 2.833, 16.739], [2.374, 8.629, 22.266], [6.827, 2.241, 17.649], [2.377, 0.654, 22.46], [4.126, 10.041, 22.749], [5.876, 8.629, 22.268], [9.129, 3.269, 20.168], [0.63, 6.225, 24.274], [4.126, 3.418, 24.221], [9.377, 5.902, 22.464], [0.626, 8.665, 24.222], [5.875, 3.378, 22.264], [7.622, 3.417, 24.22], [7.626, 8.667, 24.225], [4.128, 0.978, 24.274], [10.008, 6.984, 19.687], [1.136, 7.664, 15.89], [7.604, 7.588, 19.915], [4.127, 4.79, 22.749], [0.626, 10.04, 22.752], [2.494, 0.851, 18.901], [2.293, 4.348, 18.904], [0.627, 3.417, 24.219], [7.626, 0.978, 24.279], [2.377, 3.38, 22.264], [8.626, 7.221, 17.026], [1.631, 4.839, 14.989], [4.127, 6.227, 24.277], [6.264, 5.887, 18.646], [9.376, 8.629, 22.268], [5.878, 0.654, 22.46], [10.939, 0.395, 18.626], [2.557, 2.441, 16.588], [5.875, 5.904, 22.461], [4.823, 2.345, 19.726], [7.626, 10.04, 22.754], [7.741, 4.159, 15.581], [2.378, 7.374, 23.848], [6.005, 0.764, 20.199], [9.356, 9.752, 18.373], [6.381, 0.567, 16.591], [9.376, 0.653, 22.465], [3.01, 7.014, 14.12], [5.877, 2.125, 23.848], [7.692, 4.856, 20.6], [9.376, 2.125, 23.849], [5.876, 7.375, 23.85], [7.625, 6.228, 24.274], [4.473, 7.732, 19.342], [3.217, 2.711, 18.415], [7.602, 10.073, 20.66], [0.627, 0.978, 24.275], [2.378, 2.127, 23.848], [10.766, 4.572, 20.535], [4.672, 5.185, 20.425], [3.822, 5.775, 18.59], [7.625, 4.791, 22.749], [10.814, 10.172, 20.508], [0.628, 4.79, 22.749], [9.891, 9.896, 12.724], [4.329, 10.164, 20.654], [9.966, 2.171, 18.62], [5.862, 6.915, 20.509], [2.379, 5.905, 22.458], [8.373, 6.157, 18.636], [4.122, 8.668, 24.22], [9.376, 3.379, 22.266], [6.222, 3.773, 19.196], [2.12, 6.743, 19.203], [3.424, 6.291, 16.654], [1.759, 2.816, 14.885], [0.781, 5.7, 19.248], [3.431, 9.435, 16.678], [7.006, 5.313, 14.186], [3.76, 6.058, 12.433], [9.577, 0.741, 14.225], [7.425, 2.264, 20.239], [8.283, 4.115, 18.397], [5.74, 8.381, 12.323], [10.277, 2.436, 15.465], [8.144, 8.236, 15.721], [1.617, 9.006, 18.346], [8.343, 1.666, 12.996], [5.172, 5.575, 13.874], [2.26, 6.374, 15.439], [7.734, 7.114, 14.469], [3.439, 2.287, 13.883], [9.284, 9.307, 15.173], [10.48, 5.318, 17.849], [6.776, 9.106, 16.207], [4.67, 4.033, 17.846], [8.177, 1.08, 15.824], [1.774, 9.145, 16.651], [0.902, 10.571, 16.403]]}, "run_times": ["melt and quench of 2 cells with the learned potential PET-MAD, 64 runs (170 atoms): 2,926 to 6,431 s each on 4 vCPUs (AMD EPYC, Intel Xeon).", "r²SCAN relaxation, 128 runs (170 atoms): 110 to 1,240 s each on 16 vCPUs (AMD EPYC, Intel Xeon).", "HSE06 single point, 3 runs (170 atoms): 637 to 2,384 s each on 16 vCPUs (AMD EPYC, Intel Xeon)."]}